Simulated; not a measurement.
{"formula": "U2Co3Ge", "space_group": "P6_3/mmc", "property": "phonon spectrum", "method": {"name": "harmonic phonons by finite displacements in r²SCAN", "program": "The DFT code for the forces and phonopy 4.13 for the interpolation, with our own scripts for the force constants and sums", "known_error": "In our tests on crystals that r²SCAN makes magnetic metals, the highest optical frequency at Γ, without any longitudinal shift, was typically 4% from the measured one and at worst 19% (12 crystals), but it gave a stable ferromagnet (hcp Co) a large imaginary mode in two programs."}, "notes": ["The force constants are from frozen waves at 4 distinct wavevectors, on a superlattice that is at least 10 Å across. One 10.5 Å across wasn't run, since it might have passed our limits on one calculation's memory, time or number of runs.", "The electrons are smeared by 0.15 eV, which weakens any anomaly that comes from the Fermi surface.", "The sums over the modes are given whether or not the crystal survives to each temperature, and leave out anharmonicity, thermal expansion, the electrons' part and the spins' part.", "The k-points can move a metal's low modes far: in our tests a denser mesh raised one by half in one metal, and made a large imaginary one real in another.", "The spectrum is that of this magnetic state, and weak moments that the real metal lacks could hide an instability.", "An instability that the Fermi surface causes between the calculated wavevectors could be missed, as could a weak one to a uniform strain.", "The Debye temperature is that of a Debye spectrum with the same mean frequency, and can lie far from the usual one, which rests on the sound waves.", "The dispersion's lines are in the reciprocal axes of the conventional cell, and run from Γ up to the wave that doubles the primitive cell. A point with * is interpolated, which is least sure for the lowest branches, and can make a real mode imaginary.", "The vibrations are calculated without spin–orbit coupling, which can shift them with such heavy atoms.", "The remaining notes are on the crystal's structure and ground state.", "A partly filled 5f shell has several states in r²SCAN, and a calculation can end in one that is up to 0.1 eV per atom above the lowest, with another gap and another ranking of the magnetic orders. In our tests, r²SCAN's volumes for metals with moments on uranium ran from 4% too small to 7% too large.", "DFT can miss strong correlation in the 5f bands of uranium, so the real states at the Fermi level may be quite different.", "r²SCAN can give a metal moments that are too large, or that the real one lacks, and can choose the wrong order."], "caution": "The crystal's structure or ground state is in some doubt; see the notes after the results.", "structure": {"cell": {"a": 5.196, "c": 7.469}, "sites": [["U", "4f", "1/3", "2/3", 0.0751], ["Co", "6h", 0.8289, 0.6578, 0.25], ["Ge", "2a", 0, 0, 0]], "relaxed_in": "r²SCAN", "starting_structure": "a calculated one from the Materials Project"}, "values": {"has_imaginary_modes": false, "highest_frequency_cm-1": 322, "optical_frequencies_at_gamma_cm-1": [52, 67, 67, 93, 93, 115, 115, 118, 131, 133, 136, 136, 147, 149, 149, 154, 154, 163, 186, 186, 195, 200, 200, 208, 233, 233, 242, 242, 244, 244, 280, 290, 322], "frequencies_at_zone_boundary_cm-1": {"A": [42, 42, 42, 42, 62, 62, 109, 109, 109, 109, 138, 138, 139, 139, 141, 141, 141, 141, 150, 150, 168, 168, 168, 168, 218, 218, 218, 218, 244, 244, 244, 244, 245, 245, 313, 313], "M": [48, 62, 71, 86, 87, 94, 98, 100, 101, 101, 108, 122, 129, 132, 142, 146, 157, 159, 164, 165, 168, 182, 185, 191, 192, 197, 198, 211, 235, 242, 244, 246, 266, 269, 280, 298], "L": [61, 61, 81, 81, 87, 87, 93, 93, 99, 99, 113, 113, 138, 138, 142, 142, 157, 157, 159, 159, 166, 166, 171, 171, 210, 210, 222, 222, 231, 231, 237, 237, 265, 265, 292, 292]}, "dispersion_cm-1": {"(ζ, 0, 0)": {"ζ = 0": [0, 0, 0, 52, 67, 67, 93, 93, 115, 115, 118, 131, 133, 136, 136, 147, 149, 149, 154, 154, 163, 186, 186, 195, 200, 200, 208, 233, 233, 242, 242, 244, 244, 280, 290, 322], "ζ = 1/4*": [35, 45, 50, 72, 75, 85, 94, 96, 105, 109, 112, 129, 133, 134, 140, 150, 152, 155, 156, 159, 168, 184, 184, 192, 197, 197, 202, 226, 235, 240, 243, 244, 245, 280, 285, 312], "ζ = 1/2": [48, 62, 71, 86, 87, 94, 98, 100, 101, 101, 108, 122, 129, 132, 142, 146, 157, 159, 164, 165, 168, 182, 185, 191, 192, 197, 198, 211, 235, 242, 244, 246, 266, 269, 280, 298]}, "(ζ, ζ, 0)": {"ζ = 0": [0, 0, 0, 52, 67, 67, 93, 93, 115, 115, 118, 131, 133, 136, 136, 147, 149, 149, 154, 154, 163, 186, 186, 195, 200, 200, 208, 233, 233, 242, 242, 244, 244, 280, 290, 322], "ζ = 1/3*": [60, 60, 81, 87, 87, 92, 94, 94, 98, 110, 117, 125, 125, 149, 149, 151, 151, 157, 157, 159, 159, 185, 185, 191, 193, 193, 195, 219, 219, 245, 245, 251, 271, 271, 279, 289], "ζ = 1/2": [48, 62, 71, 86, 87, 94, 98, 100, 101, 101, 108, 122, 129, 132, 142, 146, 157, 159, 164, 165, 168, 182, 185, 191, 192, 197, 198, 211, 235, 242, 244, 246, 266, 269, 280, 298]}, "(0, 0, ζ)": {"ζ = 0": [0, 0, 0, 52, 67, 67, 93, 93, 115, 115, 118, 131, 133, 136, 136, 147, 149, 149, 154, 154, 163, 186, 186, 195, 200, 200, 208, 233, 233, 242, 242, 244, 244, 280, 290, 322], "ζ = 1/4*": [22, 22, 50, 55, 58, 58, 100, 100, 113, 113, 115, 134, 137, 137, 139, 144, 146, 146, 158, 158, 159, 174, 179, 179, 207, 207, 223, 228, 228, 244, 244, 244, 244, 266, 302, 320], "ζ = 1/2": [42, 42, 42, 42, 62, 62, 109, 109, 109, 109, 138, 138, 139, 139, 141, 141, 141, 141, 150, 150, 168, 168, 168, 168, 218, 218, 218, 218, 244, 244, 244, 244, 245, 245, 313, 313]}}, "density_of_states": {"bin_width_cm-1": 20, "percent_of_modes": [0, 1, 5, 5, 13, 8, 7, 15, 11, 5, 7, 7, 8, 4, 4, 2, 0]}, "mean_frequency_cm-1": 162, "mean_frequency_by_element_cm-1": {"U": 101, "Co": 188, "Ge": 207}, "debye_temperature_of_the_mean_frequency_K": 311, "widest_gap_cm-1": 0, "zero_point_energy_meV_per_atom": 30.2, "vibrational_free_energy_meV_per_atom": {"50 K": 30, "100 K": 26, "200 K": 6, "298 K": -24, "600 K": -161, "1000 K": -402}, "vibrational_entropy_J_per_K_mol_atoms": {"50 K": 3.6, "100 K": 11.7, "200 K": 25.2, "298 K": 34.3, "600 K": 51.2, "1000 K": 63.8}, "isochoric_heat_capacity_J_per_K_mol_atoms": {"50 K": 7.4, "100 K": 16.1, "200 K": 22.0, "298 K": 23.5, "600 K": 24.6, "1000 K": 24.8}, "isochoric_specific_heat_at_298_K_J_per_g_K": 0.195, "mean_on_site_force_constant_N_per_m": {"U": 163, "Co": 134, "Ge": 200}, "rms_displacement_along_one_axis_at_298_K_Å": {"U": 0.07, "Co": 0.075, "Ge": 0.066}, "rms_displacement_along_one_axis_at_0_K_Å": {"U": 0.029, "Co": 0.041, "Ge": 0.036}, "rms_displacement_by_axis_at_298_K_Å": {"U": {"c": 0.076, "perpendicular to c": 0.066}, "Co": {"c": 0.075, "perpendicular to c": 0.074}, "Ge": {"c": 0.063, "perpendicular to c": 0.068}}}, "ground_state": {"method": "r²SCAN", "program": "dft", "energy_above_hull_meV_per_atom": 0, "magnetic_order": "antiferromagnetic", "kind_of_order_is_decided_in_this_method": false}, "notes_on_the_results": {"notes": ["The zone's boundary is listed only where a wave doubles the cell. The softest mode there has 69% of its kinetic energy on U, 21% on Co and 10% on Ge, and moves the atoms mostly perpendicular to c.", "The spectrum has no gap wider than 6 cm⁻¹.", "The forces are those of its calculated antiferromagnetic order at 0 K.", "The remaining notes are on the crystal's structure and ground state.", "The ground state's moments on uranium are the spins alone, without the orbital moments that spin–orbit coupling brings. The real moments on uranium, and their order, may be quite different, and in many such metals they vanish.", "The magnetic order is undecided, since the lowest states are too close to rank with confidence.", "Against the structure on which the magnetic orders were first compared, the lowest one's relaxation strains the crystal by up to 1.1% and shifts atoms by up to 0.08 Å."]}, "run_times": {"this_property": ["r²SCAN single point, 23 runs (spin-polarised): from 4.4 min (12 atoms, 800 k-points) to 2.1 h (24 atoms, 400 k-points) on 16 vCPUs (Intel Xeon), summing to 25 h.", "phonopy, phonon spectrum and thermal properties from given force constants (12 atoms): 2 s on 4 vCPUs (AMD EPYC).", "phonopy, phonon density of states from given force constants (12 atoms): 2 s on 4 vCPUs (AMD EPYC).", "phonopy, phonon dispersion from given force constants (12 atoms): 2 s on 4 vCPUs (AMD EPYC).", "Together these used 406 vCPU-hours."]}}